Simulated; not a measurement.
{"formula": "Ga3O3(PO4)", "space_group": "R3m", "property": "point defect", "of": {"defect": "V on Ga's site"}, "method": {"name": "r²SCAN supercell at one k-point, searched from several starting structures in PBEsol, relaxed in VASP, given its energies by single points in our DFT code, corrected for its size, and set against HSE06's band edges", "program": "VASP 6.6.1 for the supercells' structures, with our DFT code for their energies, our DFT code for the band edges and the permittivity, and pydefect 0.10.1 for the correction", "known_error": "Twenty-nine levels of Ti to Cu, nearly all in tetrahedral semiconductors, were 0.2 eV from measured ones on average, but both in gaps of over 3.5 eV were 0.8 too high; formation energies were 0.5 eV off for Schottky and Frenkel pairs, nearly all in halides, and a like calculation of neutral oxygen vacancies was 0.8 eV off. All those tests but the oxygen vacancies' had VASP's energies for the supercells, and not our DFT code's. The cells weren't relaxed again in our DFT code, which would usually change the energies only slightly. A capture's relaxation and emission peak are more sensitive to that."}, "notes": ["Charges from +2 to −2 were calculated, in a supercell of 88 atoms whose images lie 10.2 Å apart. There, at one mean-value k-point, away from Γ, VASP relaxed 26 defect structures with PBEsol, and then, with r²SCAN, the best at each charge that the defect held. A relaxation stops, often at its first step in the second functional, once it is predicted to gain under 4 meV more in the first or 8 meV in the second, and that gain is counted. One that runs out of steps may have up to 50 meV left. The size correction (after Kumagai and Oba) uses a static permittivity of 7.6 to 9.4 by axis.", "Where V has a partly filled d or f shell, its levels are less sure, since r²SCAN misplaces such a shell.", "The remaining notes are on the crystal's structure and ground state.", "The gap in r²SCAN is typically 20 to 30% too narrow, by our tests."], "caution": "Some of these results are doubtful; see the notes after them.", "structure": {"cell": {"a": 7.904, "c": 6.739}, "sites": [["Ga", "9b", 0.1299, 0.8701, 0], ["P", "3a", 0, 0, 0.5894], ["O", "3a", 0, 0, 0.8238], ["O", "9b", 0.207, 0.793, 0.772], ["O", "9b", 0.2265, 0.7735, 0.1965]], "relaxed_in": "r²SCAN", "starting_structure": "a measured one from the Crystallography Open Database"}, "values": {"host_band_gap_eV": 5.43, "stable_charges": [2, 1, 0], "transition_levels": [{"charges": "+2/+1", "above_valence_band_eV": 1.75, "below_conduction_band_eV": 3.68}, {"charges": "+1/0", "above_valence_band_eV": 3.15, "below_conduction_band_eV": 2.28}], "formation_energy_with_fermi_level_at_valence_band_top_eV": {"+2": -4.64, "+1": -2.9, "0": 0.26, "-1": 5.86}, "formation_energy_with_fermi_level_in_mid_gap_eV": -0.18, "growth_for_these_energies": {"favours_the_defect": "most", "chemical_potentials_from_elements_at_0_K_eV": {"V": -1.96, "Ga": -0.52}, "in_equilibrium_with": ["solid Ga₂O₃ from the Materials Project", "solid V₄O₃(PO₄)₂ from our own calculations"]}, "unpaired_electrons": {"+2": 0, "+1": 1, "0": 2}, "capture_of_a_carrier": {"charge_before": 0, "captures": "hole", "zero_phonon_line_eV": 3.15, "relaxation_energy_eV": 1.08, "mean_phonon_energy_meV": 90, "huang_rhys_factor": null, "classical_barrier_to_nonradiative_capture_eV": null, "emission_peak_if_radiative_eV": 2.07, "emission_width_at_300_K_eV": 0.76}}, "ground_state": {"method": "r²SCAN", "program": "our DFT code", "energy_above_hull_meV_per_atom": 0, "magnetic_order": "none"}, "notes_on_the_results": {"notes": ["Aligned by the mean electrostatic potential, HSE06's valence-band top lies 0.85 eV below r²SCAN's, and its conduction-band bottom 0.39 eV above r²SCAN's, whose gap is 4.20 eV with the supercell's settings. Unless it is said below, a deep level stays put while those edges move, so its depth changes by that edge's shift.", "The formation energies and levels are from single points in our DFT code with r²SCAN, at the same k-point, on the structures that VASP relaxed: the perfect cell's and the defect's at charges of +2, +1, 0 and −1. The elements' energies are our DFT code's too, as the chemical potentials are. The structures, the spins, the orbitals that decide which states count and the relaxation that follows a capture are VASP's. So are r²SCAN's own gap and band edges above, and the energy by which the perfect crystal traps a carrier, which therefore compares only roughly with the energies here. Any other structure's energy is VASP's, plus the two codes' difference at the nearest of those charges.", "No negative state was found to be stable in the gap (though the crossing (0/−1) lies only 0.17 eV inside the conduction band).", "At a charge of +2, it has 5 O at 1.76 to 2.14 Å, where Ga had 5 O at 1.86 to 2.14 Å. At a charge of +1, with one unpaired electron and 87% of the atoms' spin on one V, it has 5 O at 1.81 to 2.10 Å, where Ga had 5 O at 1.86 to 2.14 Å. At a charge of 0, with two unpaired electrons and 94% of the atoms' spin on one V, it has 5 O at 1.92 to 2.11 Å, where Ga had 5 O at 1.86 to 2.14 Å.", "At a charge of 0 the defect can capture a hole from the valence-band top, which frees 3.15 eV. The atoms then move, by 1.5 amu^½ Å in mass-weighted distance, and give 1.08 eV to phonons, so the emission peaks at 2.07 eV. Of that relaxation, 0.38 eV is the correction for the cell's size, mostly for the ions' polarisation beyond it. The motion and its forces are only those within the cell. By the forces that set off that motion, the phonons' mean energy is 90 meV. That makes the band 0.74 eV wide at half its height in the cold, and 0.76 eV at 300 K. The classical barrier to capture and the Huang–Rhys factor are too sensitive to the small forces that were left on the initial structure to be given. Any error in HSE06's gap passes into these energies. Stiff modes rule the phonons' mean energy, so a Huang–Rhys factor made from it would be a lower bound. This isn't the light of a transition within V's own d or f shells, which wasn't calculated. The hole is taken from its band's edge, though by this method it first traps itself in this crystal, by 0.89 eV, which would lower the zero-phonon line by as much. In our tests in GaN, this method's emission peaks were 0.15 to 0.9 eV too low.", "O₂ is taken as no richer than at 1000 K and 1 bar, and all else is at 0 K. With the Fermi level less than 2.90 eV above the valence-band top its energy is below zero, so it would form until it had pushed the Fermi level back.", "Only the nearest neighbours are listed, so longer bonds may be left out. HSE06 often makes so wide a gap too narrow, by a few tenths of an eV or, in the widest, by over 2 eV, so levels may lie further from one edge or both than is given, and one just inside the true gap may be missed. The edges' error also passes into the formation energies of charged states, and of those with a shallow or localised carrier."]}, "run_times": {"this_property": ["Our DFT code, r²SCAN single point, 6 runs: from 9 s (11 atoms, 100 k-points) to 53 s (88 atoms, 1 k-point, spin-polarised, charged cell) on 4 vCPUs, summing to 3.5 min.", "Our DFT code, HSE06 single point with band energies (11 atoms, 54 k-points, bands at 3 k-points): 27 s on 16 vCPUs (AMD EPYC).", "Our DFT code, r²SCAN single point with band energies (11 atoms, 160 k-points, bands at 4 k-points): 14 s on 4 vCPUs (AMD EPYC).", "Our DFT code, r²SCAN DFPT Γ-point phonons, permittivity and Born charges with their ground state (11 atoms, 100 k-points, further k-points of its own for the field's response): 19 s on 16 vCPUs (AMD EPYC).", "pydefect, finite-size charge corrections, 27 runs: 2 to 4 s each on 4 vCPUs (AMD EPYC), summing to 71 s.", "Its runs, timed or not, include those on the perfect crystal, and any on an element, but not those behind its hull of competing phases."]}}